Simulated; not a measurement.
{"formula": "SrMnIrGe2", "space_group": "I-4m2", "property": "electric field gradients and quadrupole couplings", "method": {"name": "r²SCAN", "program": "dft", "known_error": "These runs use the DFT code's usual PAW data, as the ground state did."}, "notes": ["The gradients are for atoms at rest. Vzz is the tensor's principal value of largest size. A coupling is the size of eQVzz/h, for the isotope's tabulated quadrupole moment Q (Stone, IAEA, INDC(NDS)-0833, 2021).", "Spin–orbit coupling is left out, which can move the gradients at and beside Ir. In our tests it moved some heavy elements' by next to nothing, and Bi's in Bi₂Se₃ by over half.", "The remaining notes are on the crystal's structure and ground state.", "r²SCAN can give a metal moments that are too large, or that the real one lacks, and can choose the wrong order."], "caution": "Some of these results are doubtful; see the notes after them.", "values": {"sites": {"Sr": {"Vzz_1e21_V_per_m2": -3.46, "asymmetry": 0.17, "isotope": "87Sr", "quadrupole_coupling_size_MHz": 25.5, "highest_NQR_line_MHz": 4.25}, "Mn": {"Vzz_1e21_V_per_m2": 1.26, "asymmetry": 0.56, "isotope": "55Mn", "quadrupole_coupling_size_MHz": 10.1, "highest_NQR_line_MHz": 2.87}, "Ir": {"Vzz_1e21_V_per_m2": 3.33, "asymmetry": 0.72, "isotope": "191Ir", "quadrupole_coupling_size_MHz": 65.7, "highest_NQR_line_MHz": 35.6}, "Ge": {"Vzz_1e21_V_per_m2": 8.14, "asymmetry": 0.51, "isotope": "73Ge", "quadrupole_coupling_size_MHz": 38.6, "highest_NQR_line_MHz": 6.29}}}, "structure": {"cell": {"a": 4.138, "c": 11.2}, "sites": [["Sr", "2a", 0, 0, 0], ["Mn", "2c", 0, 0.5, 0.25], ["Ir", "2d", 0, 0.5, 0.75], ["Ge", "4e", 0, 0, 0.3742]], "relaxed_in": "r²SCAN", "starting_structure": "a calculated one from the Alexandria database"}, "ground_state": {"method": "r²SCAN", "program": "dft", "energy_above_hull_meV_per_atom": 26, "magnetic_order": "antiferromagnetic"}, "notes_on_the_results": {"notes": ["At Ir, a coarser mesh of k-points changes the gradient by 5%.", "By Löwdin's projections in the DFT code, Ir's d orbitals hold 8.11 electrons, and dxy + dx²−y² − (dxz + dyz)/2 − dz² is 0.00, with z along the axis of Vzz. These counts move charge from anions to cations, so they compare only between sites with like neighbours, and to about 0.03 electron. A positive imbalance makes Vzz more positive, but uneven p orbitals, which aren't counted, often outweigh it.", "The gradient at Ir is less sure than the known error says.", "At Sr, Mn and Ge, a coarser mesh of k-points may change the gradient by up to a quarter, or by 0.04 × 10²¹ V/m² where it is small.", "The gradients are those of the magnetic state, whose order, uneven filling of the orbitals or slight distortion can give a site a gradient or an asymmetry that the structure's symmetry forbids. Where it makes a site's atoms differ, the largest is given. Vzz runs from −2.53 to +3.33 at Ir, from +1.21 to +1.26 at Mn and from +7.63 to +8.14 at Ge. An NQR line leaves out the hyperfine field of that order, which would split it.", "The remaining notes are on the crystal's structure and ground state.", "In its magnetic order, a distortion shifts atoms by up to 0.03 Å, which is averaged out in the structure that is given."]}, "run_times": {"this_property": ["r²SCAN single point with electric field gradients (20 atoms, 480 k-points, spin-polarised): 8.3 min on 16 vCPUs (Intel Xeon).", "r²SCAN single point with electric field gradients on a coarser k-mesh as a check (20 atoms, 288 k-points, spin-polarised): 3.5 min on 16 vCPUs (Intel Xeon).", "r²SCAN single point (20 atoms, 432 k-points, spin-polarised): 3.3 min on 16 vCPUs (AMD EPYC).", "Together these used 4.0 vCPU-hours."]}}